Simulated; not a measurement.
{"material": "amorphous SiO₂/largely crystalline HfO₂ with an oxide layer of U", "family": "dipole layers between amorphous silica and largely crystalline hafnia", "design": {"dopant": "U", "codopant": null, "share": 50}, "added_cations_1e14_per_cm2": {"U": 7.26}, "method": "Learned potentials made this structure. NEP89 quenched the two films, and PET-MAD relaxed them, and then, with every mass set to 25 u, melted the middle of the stack at 5000 K, held it at 3200 K for 4.5 ps, cooled it to 1400 K in 9 ps and then to 100 K, and relaxed it. r²SCAN at 500 eV (PAW, Γ point, dipole correction) then relaxed it for up to 12 steps, towards 0.12 eV/Å. Atoms tagged 0 stayed where the potentials put them, and those tagged 2 moved as one body. The undoped stacks' and crystalline oxides' values were calculated beforehand in the DFT code, with the same PAW files. A threshold shift is the vacuum step of a blank, which is the same stack with a layer of HfO₂, less this stack's.", "check_against_measurements": "This method missed its check: for six elements, differences between mean shifts were 0.32 V off, where 0.25 was allowed and predicting no change gives 0.44. That supports a large change's direction, and not its size. The other quantities are unchecked. No measured shift was compared for U.", "limits": "There is no silicon channel, gate metal or fixed charge, and the layer was put at the interface by hand. The potentials have no explicit long-range electrostatics. PET-MAD's energies favour large dipoles more than r²SCAN's do, so it probably exaggerates differences between layers. The slab's free faces can set its gap. The melt's height is fixed by an assumed volume for each oxide, which the added thickness mostly repeats.", "note": "This is one small glass. Its step scatters from glass to glass by 0.6 to 1.2 V, depending on the layer, so only the mean of many is a prediction. A state's shares are as the DFT code divides it among the atoms, and another division would give other shares.", "zero_of_the_shifts": "The blank only adds HfO₂ to HfO₂, which should shift nothing, yet its vacuum step lies 0.26 ± 0.05 V from that of the stack with no layer, for an unknown cause. So the zero of these shifts is unsure by about that much, and those from the blank were mostly more negative than the measured ones.", "threshold_shift_of_all_cells_V": {"mean": -0.264, "standard_error": 0.067, "cells": 119, "mean_from_the_stack_with_no_layer": -0.005}, "r2SCAN": {"vacuum_step_hafnia_less_silica_eV": -2.072, "slab_gap_eV": 1.36, "highest_filled_state_shares": {"O": 0.82, "Si": 0.02, "Hf": 0.0, "U": 0.16}, "lowest_empty_state_shares": {"O": 0.09, "Si": 0.0, "Hf": 0.0, "U": 0.91}, "threshold_shift_V": 1.056, "largest_force_left_eV_per_angstrom": 1.585, "dopants": {"U": {"effective_coordination_number": 3.69, "oxygen_bond_angstrom": 1.96, "share_of_its_oxygens_on_Si": 0.14, "share_of_its_oxygens_on_Hf": 0.41}}, "Si_O_Si_bridges": 44, "oxygens_on_one_Si": 8, "O_O_bonds": 0}, "structure_from_the_learned_potentials": {"cell_angstrom": [10.5, 10.5, 31.0], "elements": "O Si O O O Si Si Si Si O O Si O O O O Si O O O O O O Si O Si O O O O O Si O O O O Si O O Si O O Si O Si Si O O O Si Si Si Si O Si Si O Si O O O Si Si O O O O O O O O O O Hf O O O Hf Hf Hf O O O Hf O O O O Hf Hf Hf Hf O Hf Hf O O O O O Hf Hf O O O Hf Hf Hf O O O O O O O Hf O O O O O O O Hf O O Hf Hf Hf O O Hf O O O O Hf O O O O O O Hf O U O O U O O O U O O U O O O O O U O O O O O O O U O O U O U O", "tags": "10011101111111000001100011010111011110101011100001010001110100000111000122221112212121111111212211222121222122221112111221121212211122112211221211111111111111111111111111111111", "positions_angstrom": [[4.648, 9.215, 11.973], [4.524, 10.298, 6.044], [1.972, 4.996, 6.59], [3.51, 0.119, 10.057], [4.206, 3.789, 13.232], [7.158, 1.631, 11.404], [3.104, 3.962, 7.16], [1.016, 8.911, 12.035], [6.006, 9.173, 11.019], [0.956, 8.26, 10.553], [10.112, 9.703, 12.252], [8.733, 7.37, 17.199], [3.982, 1.199, 12.532], [7.506, 2.643, 10.185], [4.598, 0.019, 7.682], [3.506, 0.895, 5.38], [0.924, 6.164, 7.055], [7.426, 4.479, 6.437], [9.435, 8.549, 8.754], [9.328, 6.758, 10.603], [6.477, 0.231, 10.92], [1.912, 10.171, 6.985], [0.801, 6.593, 8.624], [9.848, 1.529, 6.388], [6.157, 2.521, 12.282], [7.916, 6.615, 11.411], [3.828, 8.836, 5.819], [0.339, 1.699, 11.478], [4.62, 3.964, 6.493], [7.818, 3.92, 14.893], [3.047, 5.333, 11.402], [10.366, 7.512, 9.613], [3.237, 8.404, 8.338], [8.434, 1.242, 12.296], [6.333, 10.456, 13.754], [8.226, 6.716, 15.784], [3.566, 10.411, 11.666], [7.57, 10.186, 7.637], [1.341, 3.752, 10.322], [2.565, 8.672, 6.864], [0.115, 6.206, 14.187], [9.697, 3.078, 6.794], [0.543, 3.308, 11.719], [7.092, 8.044, 11.35], [2.895, 4.669, 12.907], [2.15, 1.126, 6.263], [9.974, 0.565, 7.701], [9.91, 5.659, 6.671], [6.497, 2.114, 7.024], [2.908, 4.209, 10.18], [7.138, 0.727, 6.453], [9.671, 0.58, 11.506], [8.919, 4.444, 7.142], [8.658, 4.427, 8.761], [4.135, 9.626, 8.966], [7.345, 4.172, 9.663], [5.422, 8.842, 9.55], [4.577, 2.659, 12.16], [6.092, 4.233, 8.639], [2.094, 10.092, 12.114], [2.488, 2.455, 7.159], [8.942, 10.105, 8.519], [6.124, 3.7, 7.096], [1.508, 7.546, 6.381], [8.492, 1.073, 5.608], [7.12, 5.371, 10.715], [9.063, 0.22, 10.025], [5.722, 2.064, 15.639], [3.309, 4.565, 8.625], [6.03, 0.002, 5.508], [0.724, 1.404, 5.531], [3.968, 3.054, 10.695], [3.512, 2.72, 23.802], [5.262, 3.837, 24.083], [0.016, 5.247, 23.601], [5.256, 5.208, 25.552], [0.703, 1.23, 15.683], [6.805, 10.434, 21.436], [7.085, 5.694, 21.572], [7.015, 1.254, 25.192], [7.013, 10.497, 23.611], [7.253, 7.531, 17.912], [1.761, 10.457, 25.564], [5.433, 2.861, 20.306], [7.01, 7.971, 23.794], [5.188, 3.967, 21.968], [10.327, 4.204, 15.932], [1.598, 7.883, 16.777], [1.629, 2.769, 20.263], [3.599, 5.504, 21.403], [0.067, 5.603, 21.539], [3.474, 10.08, 21.343], [3.501, 5.248, 23.601], [8.715, 3.086, 20.226], [8.766, 3.835, 24.086], [8.759, 5.21, 25.553], [2.926, 9.443, 14.9], [4.343, 10.37, 16.802], [8.768, 10.458, 25.563], [5.263, 10.458, 25.566], [5.26, 9.088, 24.093], [7.439, 9.808, 18.022], [3.509, 10.496, 23.609], [9.839, 6.498, 17.988], [0.015, 2.72, 23.804], [3.506, 6.499, 25.187], [1.763, 3.838, 24.09], [0.118, 10.407, 21.478], [0.014, 10.498, 23.605], [0.009, 7.972, 23.796], [5.266, 2.4, 25.612], [1.755, 7.651, 25.616], [10.219, 1.797, 20.771], [8.851, 6.62, 21.364], [3.249, 3.81, 16.623], [3.514, 1.251, 25.192], [5.294, 6.528, 21.628], [7.02, 4.346, 20.103], [5.225, 9.273, 22.035], [1.765, 2.4, 25.62], [5.26, 7.648, 25.614], [8.819, 4.09, 21.985], [8.749, 9.757, 21.914], [7.008, 6.501, 25.182], [10.47, 4.339, 19.928], [7.005, 5.246, 23.597], [6.111, 7.093, 16.136], [8.761, 9.088, 24.089], [0.015, 1.249, 25.193], [9.1, 0.522, 18.686], [1.651, 3.644, 12.907], [0.158, 4.6, 17.785], [7.017, 2.721, 23.799], [8.756, 7.65, 25.613], [3.163, 1.647, 18.825], [1.657, 3.998, 21.95], [1.758, 9.088, 24.09], [3.508, 7.971, 23.802], [4.348, 6.17, 19.305], [6.551, 9.22, 16.273], [1.759, 5.208, 25.563], [8.764, 2.401, 25.619], [7.264, 1.823, 20.786], [0.009, 6.502, 25.186], [1.388, 10.383, 17.825], [10.144, 0.816, 17.108], [8.424, 1.344, 16.172], [8.066, 6.268, 12.961], [1.428, 8.2, 18.619], [8.641, 3.404, 18.099], [6.628, 1.193, 17.976], [4.076, 6.94, 16.612], [3.964, 5.06, 17.859], [3.437, 3.88, 20.058], [4.883, 1.04, 20.947], [6.987, 2.873, 16.834], [0.969, 2.684, 18.187], [2.91, 5.722, 14.156], [9.727, 4.024, 12.266], [5.063, 7.982, 14.58], [1.87, 5.595, 18.16], [5.198, 10.348, 15.103], [2.042, 1.059, 21.159], [1.575, 7.879, 13.135], [3.169, 1.528, 15.24], [1.72, 9.249, 22.061], [6.827, 9.435, 19.788], [0.242, 8.938, 19.942], [5.954, 5.135, 16.659], [9.236, 5.059, 14.286], [3.005, 8.983, 19.638], [1.813, 6.479, 21.025], [2.909, 1.582, 17.015], [9.257, 8.936, 17.195], [2.897, 7.61, 14.764], [5.313, 3.315, 18.324]]}, "structure_after_r2SCAN": {"cell_angstrom": [10.5, 10.5, 31.0], "elements": "O Si O O O Si Si Si Si O O Si O O O O Si O O O O O O Si O Si O O O O O Si O O O O Si O O Si O O Si O Si Si O O O Si Si Si Si O Si Si O Si O O O Si Si O O O O O O O O O O Hf O O O Hf Hf Hf O O O Hf O O O O Hf Hf Hf Hf O Hf Hf O O O O O Hf Hf O O O Hf Hf Hf O O O O O O O Hf O O O O O O O Hf O O Hf Hf Hf O O Hf O O O O Hf O O O O O O Hf O U O O U O O O U O O U O O O O O U O O O O O O O U O O U O U O", "tags": "10011101111111000001100011010111011110101011100001010001110100000111000122221112212121111111212211222121222122221112111221121212211122112211221211111111111111111111111111111111", "positions_angstrom": [[4.658, 9.173, 11.974], [4.524, 10.298, 6.044], [1.972, 4.996, 6.59], [3.469, 0.069, 10.083], [4.169, 3.775, 13.208], [7.13, 1.62, 11.414], [3.104, 3.962, 7.16], [0.946, 8.875, 12.05], [6.001, 9.149, 11.019], [0.925, 8.257, 10.561], [10.074, 9.706, 12.272], [8.352, 7.026, 17.246], [3.906, 1.176, 12.529], [7.49, 2.634, 10.198], [4.598, 0.019, 7.682], [3.506, 0.895, 5.38], [0.924, 6.164, 7.055], [7.426, 4.479, 6.437], [9.435, 8.549, 8.754], [9.318, 6.732, 10.569], [6.465, 0.208, 10.97], [1.912, 10.171, 6.985], [0.801, 6.593, 8.624], [9.848, 1.529, 6.388], [6.11, 2.484, 12.29], [7.924, 6.603, 11.404], [3.828, 8.836, 5.819], [0.309, 1.647, 11.412], [4.62, 3.964, 6.493], [7.438, 4.014, 14.66], [2.973, 5.299, 11.386], [10.354, 7.504, 9.6], [3.237, 8.404, 8.338], [8.407, 1.233, 12.316], [6.027, 10.422, 14.092], [7.937, 6.389, 15.81], [3.555, 10.348, 11.694], [7.57, 10.186, 7.637], [1.3, 3.723, 10.265], [2.565, 8.672, 6.864], [0.052, 5.895, 14.446], [9.697, 3.078, 6.794], [0.509, 3.249, 11.65], [7.088, 8.018, 11.351], [2.822, 4.582, 12.86], [2.15, 1.126, 6.263], [9.974, 0.565, 7.701], [9.91, 5.659, 6.671], [6.497, 2.114, 7.024], [2.873, 4.18, 10.154], [7.138, 0.727, 6.453], [9.623, 0.56, 11.497], [8.919, 4.444, 7.142], [8.658, 4.427, 8.761], [4.135, 9.626, 8.966], [7.343, 4.162, 9.663], [5.437, 8.855, 9.538], [4.53, 2.615, 12.151], [6.092, 4.233, 8.639], [2.117, 9.945, 12.206], [2.488, 2.455, 7.159], [8.942, 10.105, 8.519], [6.124, 3.7, 7.096], [1.508, 7.546, 6.381], [8.492, 1.073, 5.608], [7.126, 5.341, 10.745], [9.01, 0.198, 10.032], [5.367, 2.294, 15.303], [3.309, 4.565, 8.625], [6.03, 0.002, 5.508], [0.724, 1.404, 5.531], [3.924, 3.027, 10.686], [2.794, 2.291, 23.795], [4.544, 3.408, 24.076], [-0.702, 4.818, 23.594], [4.538, 4.779, 25.545], [0.512, 1.565, 15.55], [6.106, 10.076, 21.378], [6.344, 5.269, 21.568], [6.297, 0.825, 25.186], [6.295, 10.068, 23.604], [6.885, 7.242, 17.906], [1.043, 10.029, 25.558], [4.706, 2.487, 20.268], [6.292, 7.542, 23.787], [4.492, 3.566, 21.96], [9.836, 3.986, 16.187], [1.246, 7.87, 16.621], [0.943, 2.4, 20.371], [2.883, 5.148, 21.525], [-0.653, 5.247, 21.57], [2.769, 9.793, 21.368], [2.783, 4.819, 23.595], [8.016, 2.762, 20.123], [8.048, 3.407, 24.079], [8.041, 4.782, 25.546], [2.918, 9.335, 14.849], [3.909, 10.192, 17.125], [8.05, 10.029, 25.556], [4.545, 10.03, 25.559], [4.542, 8.66, 24.086], [7.104, 9.509, 17.89], [2.791, 10.067, 23.602], [9.434, 6.231, 18.121], [-0.703, 2.292, 23.797], [2.788, 6.07, 25.18], [1.045, 3.409, 24.083], [-0.567, 10.094, 21.495], [-0.704, 10.069, 23.598], [-0.709, 7.543, 23.79], [4.548, 1.972, 25.606], [1.037, 7.222, 25.61], [9.54, 1.45, 20.624], [8.106, 6.213, 21.38], [2.482, 3.802, 16.82], [2.796, 0.822, 25.186], [4.574, 6.143, 21.698], [6.261, 3.963, 20.042], [4.522, 8.893, 21.97], [1.047, 1.972, 25.613], [4.542, 7.219, 25.608], [8.098, 3.669, 21.935], [8.05, 9.425, 21.88], [6.29, 6.072, 25.175], [9.85, 4.041, 19.88], [6.287, 4.818, 23.59], [5.796, 6.794, 16.015], [8.043, 8.66, 24.082], [-0.703, 0.821, 25.186], [8.604, 0.481, 18.183], [1.63, 3.501, 12.832], [0.029, 4.54, 17.907], [6.299, 2.293, 23.792], [8.038, 7.222, 25.607], [2.59, 1.297, 19.251], [0.976, 3.61, 21.968], [1.04, 8.66, 24.083], [2.79, 7.543, 23.796], [4.217, 5.969, 19.193], [6.145, 8.786, 16.214], [1.041, 4.78, 25.557], [8.046, 1.972, 25.613], [6.581, 1.444, 20.532], [-0.71, 6.074, 25.18], [0.921, 10.383, 17.555], [9.759, 1.19, 16.791], [8.166, 1.645, 15.679], [8.165, 6.3, 12.959], [0.73, 8.314, 18.346], [7.934, 3.095, 18.004], [6.21, 0.646, 17.007], [3.79, 6.753, 16.597], [3.518, 4.943, 17.897], [2.787, 3.737, 19.976], [4.265, 0.746, 21.152], [6.602, 2.862, 16.528], [0.563, 2.477, 18.25], [2.682, 5.589, 14.125], [9.705, 3.973, 12.238], [4.773, 7.453, 14.389], [1.532, 5.779, 18.299], [4.932, 10.417, 15.483], [1.293, 0.767, 21.418], [1.33, 7.788, 13.186], [3.035, 1.446, 15.601], [1.011, 8.876, 22.027], [6.246, 9.354, 19.584], [-0.43, 8.935, 19.763], [5.574, 4.832, 16.717], [9.071, 4.894, 14.267], [2.267, 8.858, 19.563], [1.118, 6.113, 21.283], [2.598, 1.437, 17.37], [8.951, 8.556, 17.222], [2.714, 7.476, 14.729], [4.593, 2.69, 18.167]]}, "run_times": ["melt and quench of 2 cells with the learned potential PET-MAD, 64 runs (176 atoms): 2,322 to 5,152 s each on 4 vCPUs (AMD EPYC, Intel Xeon).", "r²SCAN relaxation, 127 runs (176 atoms): 468 to 9,899 s each on 16 vCPUs (AMD EPYC, Intel Xeon).", "HSE06 single point, 4 runs (176 atoms): 691 to 1,403 s each on 16 vCPUs (AMD EPYC, Intel Xeon)."]}